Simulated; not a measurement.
{"formula": "BaZrSb2", "space_group": "R-3m", "property": "plasma frequency and Fermi velocity", "method": {"name": "r²SCAN+rVV10", "program": "The DFT code and BoltzTraP2 26.3.1", "known_error": "In our tests on 28 metals, its plasma frequencies missed the measured ones by 13% in the median and were mostly too high, most of all in the magnets Fe and FeSn, at 1.7 and 2.6 times the measured."}, "notes": ["BoltzTraP2 interpolated the bands from 169 irreducible k-points. The sums over the Fermi surface are at 300 K, without spin–orbit coupling. The plasma frequency is Drude's, unscreened. All electrons are taken to have one mean free path λ, which isn't calculated. Correlations that make electrons heavier are left out."], "structure": {"cell": {"a": 4.353, "c": 23.535}, "sites": [["Ba", "3a", 0, 0, 0], ["Zr", "3b", 0, 0, 0.5], ["Sb", "6c", 0, 0, 0.2342]], "relaxed_in": "r²SCAN+rVV10", "starting_structure": "a calculated one from the Alexandria database"}, "values": {"plasma_frequency_eV": 2.22, "rms_fermi_velocity_1e5_m_per_s": 5.66, "resistivity_times_mean_free_path_1e-16_ohm_m2": 57.9, "lowest_plasma_frequency_eV": 1.95, "highest_plasma_frequency_eV": 2.34, "resistivity_times_mean_free_path_along_best_axis_1e-16_ohm_m2": 52.1, "resistivity_times_mean_free_path_along_worst_axis_1e-16_ohm_m2": 74.3}, "ground_state": {"method": "r²SCAN+rVV10", "program": "dft", "energy_above_hull_meV_per_atom": 14, "magnetic_order": "none"}, "notes_on_the_results": {"notes": ["The plasma frequency is 2.34 eV in the ab plane and 1.95 along c, with a root mean square of 2.22. On their own k-mesh, these sums have 0.19 states per eV and atom at the Fermi level.", "The resistivity times λ is 52.1 × 10⁻¹⁶ Ω m² in the ab plane and 74.3 along c, with a harmonic mean of 57.9."]}, "run_times": {"this_property": ["r²SCAN+rVV10 single point with band energies, 2 runs (4 atoms, 392 k-points): 14 s (bands at 66 k-points) and 21 s (bands at 169 k-points) on 4 vCPUs (Intel Xeon).", "r²SCAN+rVV10 single point with band energies (4 atoms, 392 k-points, bands at 320 k-points): 15 s on 16 vCPUs (Intel Xeon).", "BoltzTraP2, band interpolation and Boltzmann transport, 2 runs (4 atoms, 4 bands): 3 s (66 irreducible k-points) and 3 s (169 irreducible k-points) on 4 vCPUs (AMD EPYC).", "Together these used 6.7 vCPU-minutes."]}}